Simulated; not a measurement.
{"formula": "Gd3ZnAlS7", "space_group": "P6_3", "property": "surface energy and band edges", "of": {"face": "(1 1 -2 0)", "termination": "Gd, with GdS2 at 0.68 Å beneath it as cut"}, "method": {"name": "r²SCAN on a slab", "program": "dft"}, "notes": ["The cut isn't flat, but goes round some atoms.", "The cut breaks 13.3 Gd–S (2.78 to 3.05 Å) bonds per nm², for the two new faces together.", "The remaining notes are on the crystal's structure and ground state.", "The gap in r²SCAN is typically 20 to 30% too narrow, by our tests.", "r²SCAN can choose the wrong magnetic order, or give one to a crystal that really has none."], "caution": "Some of these results are doubtful; see the notes after them.", "values": {"surface_energy_J_per_m2": null, "ionisation_energy_eV": null, "electron_affinity_eV": null}, "structure": {"cell": {"a": 9.785, "c": 6.21}, "sites": [["Gd", "6c", 0.1524, 0.3792, 0], ["Zn", "2a", 0, 0, 0.1602], ["Al", "2b", "1/3", "2/3", 0.4224], ["S", "2b", "1/3", "2/3", 0.7843], ["S", "6c", 0.0948, 0.572, 0.2686], ["S", "6c", 0.1099, 0.2561, 0.5795]], "relaxed_in": "r²SCAN", "starting_structure": "a calculated one from the Materials Project", "slab": {"atoms": 72, "thickness_A": 14.7, "surface_cell": {"a": 6.21, "b": 16.95, "gamma": 90.0}}}, "ground_state": {"method": "r²SCAN", "program": "dft", "energy_above_hull_meV_per_atom": 41, "magnetic_order": "antiferromagnetic", "kind_of_order_is_decided_in_this_method": false}, "notes_on_the_results": {"notes": ["More than 3.5 Å below the face, neighbouring atoms move 0.5 Å against each other as the slab relaxes, so it may no longer be a piece of this crystal. So its figures are unreliable, and none is given as a value.", "The slab is bare and stoichiometric. A learned potential (PET-OMat, with Tb for Gd) chose its cut and starting positions, from which r²SCAN relaxed it.", "The remaining notes are on the crystal's structure and ground state.", "The crystal's relaxation moved far from the starting structure.", "The magnetic order is undecided, since the lowest states are too close to rank with confidence."], "on_the_method": {"known_error": "None applies, since it gives no value."}}, "run_times": {"this_property": ["The learned potential PET-OMat, first guess at the structure, which DFT may not use (24 atoms): 8 s on 4 vCPUs (AMD EPYC).", "The learned potential PET-OMat, screening and relaxations of candidate slabs, 5 runs: from 73 s (at most 96 atoms, 1 face) to 8.1 min (at most 96 atoms, 12 faces) on 16 vCPUs (AMD EPYC), summing to 19 min.", "r²SCAN relaxation in a fixed cell, 6 runs (spin-polarised, cell with vacuum): from 53 s (48 atoms, 6 k-points, 6 steps) to 8.3 min (120 atoms, 3 k-points, 11 steps) on 16 vCPUs (AMD EPYC), summing to 19 min.", "r²SCAN relaxation in a fixed cell, 2 runs (12 k-points, spin-polarised, cell with vacuum): 6.4 min (96 atoms, 6 steps) and 29 min (144 atoms, 10 steps) on 32 vCPUs (AMD EPYC).", "r²SCAN single point, 17 runs (spin-polarised): from 22 s (24 atoms, 36 k-points) to 12 min (144 atoms, 6 k-points, cell with vacuum) on 16 vCPUs, summing to 50 min.", "r²SCAN single point, 5 runs (spin-polarised): from 4.7 min (48 atoms, 264 k-points) to 40 min (144 atoms, 24 k-points, cell with vacuum) on 32 vCPUs, summing to 89 min.", "r²SCAN single point with band energies, 3 runs (spin-polarised): from 28 s (24 atoms, 36 k-points, bands at 1 k-point) to 12 min (120 atoms, 8 k-points, bands at 17 k-points, cell with vacuum) on 16 vCPUs (AMD EPYC), summing to 16 min.", "r²SCAN single point with band energies (144 atoms, 24 k-points, bands at 14 k-points, spin-polarised, cell with vacuum): 44 min on 32 vCPUs (Intel Xeon).", "HSE06 single point with band energies (24 atoms, 16 k-points, bands at 4 k-points, spin-polarised): 1.9 min on 32 vCPUs (AMD EPYC).", "HSE06 single point (48 atoms, 4 k-points, spin-polarised, cell with vacuum): 2.2 min on 16 vCPUs (AMD EPYC).", "Together these used 119 vCPU-hours.", "These runs were for 6 cuts of its faces together."]}}